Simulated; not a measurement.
{"material": "amorphous Si₅₃B₄₇ oxynitride with 25% N", "nominal_atomic_percent": {"B": 18.3, "N": 15.27, "O": 45.8, "Si": 20.63}, "how_its_cells_were_made": "The learned potential PET-MAD-S 1.6 cooled 6 melts of about 101 atoms (starting temperature 3900 to 4500 K) at 110 to 120 K/ps, with its pressure corrected to DFT's, to 45% of their starting temperature, and then to 300 K in a few ps. VASP, in r²SCAN+rVV10 without spin, then relaxed each glass's atoms and volume at 0 K. Springs kept the hot anions from pairing. So fast a quench leaves more disorder than a real glass has, and the composition may really crystallise or unmix.", "caution": "Some of these results are doubtful; see the notes after them.", "cells": 6, "density": {"method": "The volume that VASP's r²SCAN+rVV10 gave after the learned potential's quench.", "known_error": "It was 4% from the measured density (root mean square) in 45 oxide glasses and dense films.", "caution": "Some of these results are doubtful; see the notes after them.", "g_per_cm3": 2.21, "notes_on_the_results": {"caution": ["In cells 3 and 5, 9.7 to 12% of the volume lies over 2.2 Å from any atom, where another cell of this glass has 1%. Such holes can put the density, the conductivity and the dielectric constants far under a dense film's."]}}, "thermal_conductivity": {"method": "Calculated by the harmonic theory of Allen and Feldman, in r²SCAN+rVV10 without spin, by our plane-wave PAW DFT code. That relaxed each cell's atoms again at its volume, to 0.003 eV/Å, and found its force constants by perturbation theory, at 500 eV and Γ. They were interpolated to 4×4×4 wavevectors, with the long-ranged forces of the Born charges. A mode's diffusivity sums its couplings to the others by the heat flux, and we gave that sum's delta function a Gaussian's standard deviation of 1.8 to 1.9 meV, which is four spacings of the lower half of the modes. The modes have Bose–Einstein statistics, and the structure is frozen at every temperature. Anharmonicity, the long free paths of sound waves, any electrons' heat and a film's interfaces are left out.", "known_error": "It usually reads low, and it failed its check on films. For about 55 bulk oxide glasses at room temperature, it gave a median 0.8 of the measured value, and 0.65 to 1.1 for eight in ten. About a quarter of those were measured as diffusivities, which we multiplied by our own heat capacities. For 19 oxide and nitride films the median was 0.8 too, but that range was 0.5 to 1.6, and it predicted the changes between one laboratory's films no better than assuming none. In–Zn and In–Ga–Zn oxides read 0.45 to 0.75, and no oxide of Hf or Zr could be checked. Other temperatures are nearly unchecked, and the cold values can be much lower still, as Si₃N₄'s was at 100 K.", "numerical_tests": "In tests on three to fourteen oxide cells each, other k-points, a higher cutoff or HSE06 moved the value at 300 K by under 2%. Twice the atoms moved Al₂O₃'s by 2%, and SiO₂'s by −1 ± 8%. VASP's force constants, with our own sum, agreed within 3% in two cells.", "cautions": ["Some of these results are doubtful; see the notes after them."], "at_300_k_w_per_m_k": 0.823, "its_standard_error_over_the_cells": 0.03, "by_cell_at_300_k_w_per_m_k": {"1": 0.822, "2": 0.945, "3": 0.746, "4": 0.792, "5": 0.759, "6": 0.873}, "thermal_diffusivity_at_300_k_mm2_per_s": 0.476, "by_temperature_w_per_m_k": {"100 K": 0.37, "150 K": 0.533, "200 K": 0.656, "250 K": 0.749, "300 K": 0.823, "400 K": 0.929, "500 K": 0.999, "600 K": 1.05}, "notes_on_the_results": {"cautions": ["In cell 5, some interpolated modes away from Γ are imaginary, and are left out."]}}, "minimum_thermal_conductivity": {"method": "Cahill and Pohl's formula, for comparison, with the speeds of sound from Voigt's averages of VASP's r²SCAN+rVV10 elastic constants. For those a learned potential proposed how the ions follow a strain.", "known_error": "For about 75 oxides and nitrides, the value at 300 K was a median 1.0 times the measured one, and 0.7 to 1.6 for eight in ten. Such cells' Young's moduli average about a fifth under the measured ones, so the speeds are probably a tenth low.", "longitudinal_and_transverse_speeds_km_per_s": [6.43, 3.7], "at_300_k_w_per_m_k": 1.2, "at_high_temperature_w_per_m_k": 1.4}, "thermodynamics": {"method": "Our harmonic sums over the same r²SCAN+rVV10 modes of our DFT code, at constant volume.", "known_error": "They weren't checked against measurements. They leave out anharmonicity, expansion, the glass transition and the configurational entropy.", "heat_capacity_j_per_g_k": {"100 K": 0.261, "150 K": 0.416, "200 K": 0.555, "250 K": 0.676, "300 K": 0.781, "400 K": 0.949, "500 K": 1.07, "600 K": 1.15}, "vibrational_entropy_at_300_k_j_per_k_and_mole_of_atoms": 12.3, "zero_point_energy_mev_per_atom": 119.0}, "vibrations": {"method": "Our sums over the same harmonic r²SCAN+rVV10 modes and Allen–Feldman diffusivities of our DFT code, with the cells pooled. A participation ratio is 1 where all atoms share a mode's energy equally.", "known_error": "They weren't checked against measurements. In four cells of various glasses, VASP's wavenumbers agreed within about 5 cm⁻¹ (root mean square). So small a cell describes the lowest band poorly, and overstates a localised mode's participation ratio.", "columns": ["per cent of the modes", "their mean diffusivity in mm²/s", "per cent of the conductivity at 300 K", "their mean participation ratio at Γ", "per cent of the infrared intensity at Γ, by the Born charges of every cell"], "by_wavenumber_per_cm": {"0 to 100": [4.9, 0.806, 15.1, 0.39, 0.0], "100 to 200": [10.2, 0.649, 24.6, 0.42, 0.1], "200 to 300": [10.1, 0.574, 19.9, 0.42, 0.5], "300 to 400": [10.6, 0.469, 15.5, 0.44, 2.3], "400 to 500": [9.9, 0.357, 9.6, 0.4, 4.3], "500 to 600": [6.7, 0.294, 4.5, 0.38, 2.9], "600 to 700": [7.9, 0.292, 4.2, 0.28, 3.6], "700 to 800": [6.6, 0.315, 3.0, 0.32, 3.8], "800 to 900": [5.5, 0.19, 1.2, 0.24, 7.1], "900 to 1000": [5.3, 0.138, 0.6, 0.18, 9.2], "1000 to 1100": [6.0, 0.152, 0.6, 0.16, 15.0], "1100 to 1200": [5.1, 0.201, 0.5, 0.16, 13.8], "1200 to 1300": [3.4, 0.189, 0.2, 0.14, 12.1], "1300 to 1400": [3.9, 0.286, 0.3, 0.13, 13.6], "1400 to 1500": [2.7, 0.317, 0.2, 0.1, 6.2], "1500 to 1600": [0.7, 0.076, 0.0, 0.05, 1.1], "1600 to 1700": [0.1, 0.043, 0.0, 0.04, 0.4], "1700 to 1800": [0.1, 0.032, 0.0, 0.02, 0.3], "1900 to 2000": [0.2, 0.075, 0.0, 0.02, 1.5], "2000 to 2100": [0.3, 0.037, 0.0, 0.03, 2.0]}}, "dielectric_response": {"method": "Perturbation theory in r²SCAN+rVV10 by our DFT code, on a shifted 2×2×2 mesh, with the ions' part from the harmonic modes at Γ. One soft mode can dominate that part in a cell, so these are medians over every cell.", "known_error": "These weren't themselves checked against measurements. In 356 oxide cells both constants were a median 2% above those of a method in VASP, whose static constant erred by about 25% against measured oxides. That one was 1.6 to 1.8 times too high for five of nine films with much La or Zr, and only 0.4 to 0.6 of the four highest measured constants, those of Nb₂O₅, SrTa₂O₆, LaLuO₃ and a bismuth borate.", "electronic_dielectric_constant": 2.55, "static_dielectric_constant": 4.45, "mean_born_charges_e": {"B": 2.1, "N": -1.92, "O": -1.66, "Si": 3.26}}, "notes_on_the_results": {"caution": ["In these cells, as last relaxed in r²SCAN+rVV10 by our DFT code, boron has only two neighbours within 2 Å at 10 of 111 sites. The learned potential's fast quench often leaves such atoms, which a real glass needn't have. In r²SCAN+rVV10, cells with them typically have a harmonic mode at 1,800 to 2,100 cm⁻¹, which cells without them lack."]}, "run_times": ["r²SCAN+rVV10 relaxation, perturbation theory with a field and Allen–Feldman sums in our DFT code, 6 runs (100 to 103 atoms): 343 to 781 s each on 16 vCPUs (AMD EPYC)."]}